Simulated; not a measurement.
{"formula": "BaIr4S8", "space_group": "C2/m", "property": "orbital make-up of the electronic states", "method": {"name": "r²SCAN, with Löwdin's projections of the states", "program": "our DFT code", "known_error": "In our tests on 61 crystals, our DFT code and VASP agreed within 0.05 eV on a centre and 1 point on a share nine times in ten, but another choice of orbitals often changes a share by 10 to 60% of itself, and typically moves a centre by 0.1 eV, or by 0.3 for an early metal's d and 0.7 for a metal's p."}, "notes": ["Our DFT code projects the states on free atoms' orbitals, made orthogonal by Löwdin's method, and our own script averages over energy, so counts and shares are approximate.", "A shell's centre is the mean energy of the middle 80% of its filled states, over all its element's atoms, and its marks are the means around their 10% and 90% points. Its count includes its share of the bonds, so a formally empty shell has one too.", "Energies are from the valence-band top, and states are counted down to −12 eV, or −17 for Ba 5p and S 3p. A shell may have gaps between its marks, so its centre is a mean and needn't be a level. Weight in a distant band can pull a mark far out, and the centre too.", "The shares of the highest filled and the lowest empty state are means over any states that are degenerate with them. Those within 0.3 eV can differ, since a flatter band nearby can outweigh that state.", "The rest of the states lies in shells that aren't named, such as most elements' outer s, or in no orbital, as between the atoms. Most metals' empty p shells aren't projected on, so their neighbours' counts and shares take in part of that weight.", "The empty d shell of Ba is projected on for the shares, and not for the counts.", "The d shell of Ba is wide enough to take in part of the neighbours' states, so its weight in the filled states can be too high.", "These states are calculated without spin–orbit coupling, which would split Ba 5p and Ir 5d.", "The remaining notes are on the crystal's structure and ground state.", "The gap in r²SCAN is typically 20 to 30% too narrow, by our tests."], "structure": {"cell": {"a": 15.326, "b": 3.638, "c": 11.002, "beta": 128.4}, "sites": [["Ba", "2a", 0, 0, 0], ["Ir", "4i", 0.1324, 0, 0.4658], ["Ir", "4i", 0.3357, 0, 0.1819], ["S", "4i", 0.0477, 0, 0.761], ["S", "4i", 0.2954, 0, 0.9309], ["S", "4i", 0.3341, 0, 0.6493], ["S", "4i", 0.3949, 0, 0.4291]], "relaxed_in": "r²SCAN", "starting_structure": "a calculated one from the Alexandria database"}, "values": {"filled_shells": {"Ba 5p": {"electrons_per_atom": 6.0, "centre_eV": -13.34, "lower_mark_eV": -14.4, "upper_mark_eV": -12.7}, "Ir 5d": {"electrons_per_atom": 7.5, "centre_eV": -2.96, "lower_mark_eV": -6.0, "upper_mark_eV": -0.7}, "S 3p": {"electrons_per_atom": 4.5, "centre_eV": -3.98, "lower_mark_eV": -6.7, "upper_mark_eV": -0.9}}, "shares_within_0.3_eV_of_the_valence_band_top_percent": {"Ir 5d": 48, "S 3p": 46, "Ba 5d": 1, "the rest": 5}, "shares_within_0.3_eV_of_the_conduction_band_bottom_percent": {"S 3p": 57, "Ir 5d": 31, "Ba 5d": 2, "the rest": 9}, "shares_of_the_highest_filled_state_percent": {"Ir 5d": 53, "S 3p": 43, "the rest": 3}, "shares_of_the_lowest_empty_state_percent": {"S 3p": 63, "Ir 5d": 27, "the rest": 9}}, "ground_state": {"method": "r²SCAN", "program": "our DFT code", "energy_above_hull_meV_per_atom": 0, "magnetic_order": "none"}, "notes_on_the_results": {"notes": ["The highest energy at which Ba 5p holds most of the states is −12.76 eV, with no empty range between that and the next filled states."]}, "run_times": {"this_property": ["Our DFT code, r²SCAN single point with density of states, 2 runs (13 atoms, 7×7×7 k-mesh, 16×16×16 k-mesh for the density of states): 69 to 88 s each on 16 vCPUs (AMD EPYC).", "Of these, the runs added for the analysis of the shells (methods run: r²SCAN) used 23 vCPU-minutes.", "Of these, the runs added for the analysis of the band edges (methods run: r²SCAN) used 18 vCPU-minutes.", "A calculation may also rest on runs that weren't added for it."]}}